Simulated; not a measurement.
{"formula": "SrB2O4", "space_group": "Pbcn", "property": "point defect", "of": {"defect": "Si on B's site"}, "method": {"name": "HSE06 supercell at one k-point, with the atoms held where r²SCAN left them after a search in PBEsol, and corrected for its size", "program": "VASP 6.6.1, with our DFT code for the band gap and the permittivities, and pydefect 0.10.1 for the correction"}, "notes": ["Charges from +1 to −1 were calculated, in a supercell of 112 atoms whose images lie 10.9 Å apart. There, at one mean-value k-point, away from Γ, VASP relaxed nine defect structures with PBEsol, and then, with r²SCAN, the best at each charge that the defect held. A relaxation stops, often at its first step in the second functional, once it is predicted to gain under 4 meV more in the first or 8 meV in the second, and that gain is counted. One that runs out of steps may have up to 50 meV left. The size correction (after Kumagai and Oba) uses a static permittivity of 5.4 to 7.4 by axis.", "Only the nearest neighbours are listed, so longer bonds may be left out.", "The remaining notes are on the crystal's structure and ground state.", "A real form can lie above another if it is made at high pressure or temperature. DFT can also misrank two forms, as r²SCAN puts rutile above anatase, and hcp Co above bcc.", "The gap in r²SCAN is typically 20 to 30% too narrow, by our tests."], "caution": "Some of these results are doubtful; see the notes after them.", "structure": {"cell": {"a": 12.033, "b": 4.343, "c": 6.583}, "sites": [["Sr", "4c", 0, 0.2382, 0.25], ["B", "8d", 0.1943, 0.3305, 0.6262], ["O", "8d", 0.091, 0.2364, 0.5944], ["O", "8d", 0.2112, 0.3503, 0.1471]], "relaxed_in": "r²SCAN", "starting_structure": "a measured one from the Crystallography Open Database"}, "values": {"host_band_gap_eV": 6.83, "stable_charges": [1, -1], "transition_levels": [{"charges": "+1/-1", "above_valence_band_eV": 4.52, "below_conduction_band_eV": 2.31}]}, "ground_state": {"method": "r²SCAN", "program": "our DFT code", "energy_above_hull_meV_per_atom": 7, "magnetic_order": "none"}, "notes_on_the_results": {"notes": ["VASP then ran HSE06 on three of the defect's structures and on the perfect cell, with the atoms held. Those are the states that were stable in r²SCAN or might become so, and the hybrid hasn't tested any other charge. The valence-band top is the perfect cell's highest level, moved by r²SCAN's step from its k-point to the true top, and the gap of 6.8 eV is HSE06's by our DFT code.", "As the Fermi level rises through the gap, the defect's charge goes from +1 to −1. (+1/−1) lies 4.52 eV above the valence-band top and 2.31 eV below the conduction-band bottom. It takes more than one electron at once (negative U), and there the charge 0 lies 0.28 eV higher.", "Counting from the valence-band top, the study from r²SCAN's energies, in the same gap, has (+1/−1) at 4.48 eV.", "At a charge of +1, it has 4 O at 1.56 to 1.75 Å, where B had 3 O at 1.33 to 1.41 Å, and lies 0.6 Å off the site, and one O atom has moved 0.9 Å towards the defect's site. At a charge of −1, it has 3 O at 1.63 to 1.69 Å, where B had 3 O at 1.33 to 1.41 Å, and lies 0.8 Å off the site.", "HSE06 often makes so wide a gap too narrow, by a few tenths of an eV or, in the widest, by over 2 eV, so levels may lie further from one edge or both than is given, and one just inside the true gap may be missed.", "The remaining notes are on the crystal's structure and ground state.", "The crystal lies 7 meV per atom above another structure of this formula, one built by analogy with a form of SrB₂S₄, in space group P2_1/c."], "on_the_method": {"known_error": "Twenty donors' levels were 0.13 eV from measured ones on average, but the eight deeper than 0.1 eV were 0.3 off and the worst 1.2."}}, "run_times": {"this_property": ["Our DFT code, r²SCAN single point (28 atoms, 24 k-points): 12 s on 4 vCPUs (Intel Xeon 6975P-C).", "Our DFT code, HSE06 single point with band energies (28 atoms, 30 k-points, bands at 1 k-point): 88 s on 16 vCPUs (AMD EPYC).", "Our DFT code, r²SCAN single point with band energies (28 atoms, 64 k-points, bands at 4 k-points): 18 s on 4 vCPUs (AMD EPYC).", "Our DFT code, r²SCAN DFPT Γ-point phonons, permittivity and Born charges with their ground state (28 atoms, 24 k-points, further k-points of its own for the field's response): 5 s on one H100 GPU.", "pydefect, finite-size charge corrections, 10 runs: 2 to 4 s each on 4 vCPUs (AMD EPYC), summing to 31 s.", "Its runs, timed or not, include those on the perfect crystal, and the semilocal search for the defect's structures."]}}